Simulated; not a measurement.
{"formula": "NdOCl", "space_group": "P4/nmm", "property": "self-trapping of a carrier as a small polaron", "of": {"carrier": "electron"}, "method": {"name": "r²SCAN supercell at one k-point, searched from several distortions in PBEsol, with the carrier's self-interaction avoided by taking its energy from an orbital of the distorted, neutral cell and its forces from a run with a twentieth of it, and corrected for the cell's size", "program": "VASP 6.6.1, with our DFT code for the permittivities, and pydefect 0.10.1 for the correction", "known_error": "In 34 cases in oxides and halides, of which only three were free holes, it agreed with measurement on whether a carrier traps itself."}, "notes": ["A starting distortion around a single atom was calculated for Nd, and for no other element. The 4f shell of Nd is frozen, so the electron can't go into it here. If it does in the real crystal, it is trapped more deeply.", "The remaining notes are on the crystal's structure and ground state.", "Nd is calculated as trivalent, with its 4f electrons held in the core, so their moment and levels are left out. Its PAW file is pslibrary's, regenerated with an added f projector that was set by agreement with VASP.", "The gap in r²SCAN is usually too narrow, but the 4f levels that are left out, above all Pr's and Tb's, can really lie inside a wide gap, and make the real one narrower still."], "structure": {"origin_choice": 2, "cell": {"a": 4.051, "c": 6.805}, "sites": [["Nd", "2c", 0.25, 0.25, 0.1739], ["O", "2a", 0.75, 0.25, 0], ["Cl", "2c", 0.25, 0.25, 0.6284]], "relaxed_in": "r²SCAN", "starting_structure": "a measured one from the Crystallography Open Database"}, "values": {"trapping_energy_eV": 0.0}, "ground_state": {"method": "r²SCAN", "program": "our DFT code", "energy_above_hull_meV_per_atom": 0, "magnetic_order_without_4f_moments": "none"}, "notes_on_the_results": {"notes": ["The supercell has 48 atoms, and its images lie 10.6 Å apart. In that cell, at one mean-value k-point, away from Γ, VASP relaxed two starting distortions with PBEsol, in which none bound the electron, and then the likeliest of them with r²SCAN. In r²SCAN, at that k-point, the undistorted cell's lowest empty orbital is 85% on Nd and 11% on O, counting only what lies within spheres about the atoms, which would miss much of it if it is s-like.", "No self-trapped electron was found. Held on a single Nd (one with 6 Cl and 4 O neighbours), it costs 0.33 eV more than a free electron at the conduction-band bottom, and is on the verge of spreading out. So the trapping energy is given as 0. A large polaron, wider than the cell, isn't ruled out."]}, "run_times": {"this_property": ["Our DFT code, r²SCAN single point (6 atoms, 96 k-points): 6 s on 4 vCPUs (AMD EPYC).", "Our DFT code, r²SCAN DFPT Γ-point phonons, permittivity and Born charges with their ground state (6 atoms, 96 k-points, 384-point k-mesh for the field's response in a reduced basis, 864-point k-mesh for the sum of the electric susceptibility): 1.7 min on 4 vCPUs (Intel Xeon 6975P-C).", "pydefect, finite-size charge corrections, 3 runs: 2 to 3 s each on 4 vCPUs (Intel Xeon), summing to 7 s."]}}